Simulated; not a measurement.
{"formula": "LiBa4Bi3O12", "space_group": "Im-3m", "property": "refractive index and optical absorption", "method": {"name": "r²SCAN by independent particles, moved to HSE06's gap, without excitons, local fields, phonons or spin–orbit coupling", "program": "dft", "known_error": "In our tests on 54 crystals with direct gaps over 1.2 eV, it missed the refractive index measured below the gap by 3% on average, while Abbe numbers were about a quarter too high, and absorption near the edge was often only half the measured."}, "notes": ["If p, d or f levels of Bi form a band edge, spin–orbit coupling mixes them, which can brighten a weak or forbidden transition, though not one that parity forbids.", "The onsets share the error of HSE06's gap. In our tests on 150 semiconductors to which it gave 1 to 4 eV, HSE06 missed the measured gap by 0.3 eV on average, and was up to about 1 eV too narrow in ionic ones."], "caution": "Some of these results are doubtful; see the notes after them.", "values": {"refractive_index_at_long_wavelengths": 2.14, "electronic_permittivity": 4.59, "refractive_index_at_589_nm": 2.31, "abbe_number": null, "onset_of_direct_absorption_at_1_per_μm_eV": 2.33, "onset_above_band_gap_eV": 0.4, "onset_of_direct_absorption_at_10_per_μm_eV": 3.24, "direct_absorption_at_589_nm_per_μm": 0.012, "efficiency_of_an_ideal_solar_cell_0.5_μm_thick_by_direct_absorption_percent": 13.3}, "structure": {"cell": {"a": 8.501}, "sites": [["Li", "2a", 0, 0, 0], ["Ba", "8c", 0.25, 0.25, 0.25], ["Bi", "6b", 0, 0.5, 0.5], ["O", "12d", 0.25, 0, 0.5], ["O", "12e", 0.2627, 0, 0]], "relaxed_in": "r²SCAN", "starting_structure": "a calculated one from the Materials Project"}, "ground_state": {"method": "r²SCAN", "program": "dft", "energy_above_hull_meV_per_atom": 0, "magnetic_order": "none"}, "notes_on_the_results": {"notes": ["Every transition is moved up by 0.88 eV, which makes the least direct gap 1.93 eV, as in HSE06. That is also its band gap. The calculated cell is nearly 4 copies of a smaller one, whose bands it folds together, so the least direct gap here may be an indirect gap of that smaller cell.", "The transition across r²SCAN's least direct gap, at Γ in this cell's folded zone, is forbidden or nearly so: its Kane energy 2|p|²/m is under 0.01 eV. The first transition at that point whose mean Kane energy is 1 eV or more lies 0.40 eV higher.", "Direct absorption that is under 1 per μm, but can still matter in a thick piece, begins at the least direct gap of 1.93 eV.", "Up to 9 eV, the mean ε₂, smoothed by 0.1 eV, has peaks of 2.3 at 4.9 eV and 5.3 at 8.5 eV.", "Light of 589 nm lies above the direct gap, so the index there is the real part of a complex one, which we haven't tested and which can change fast with the wavelength. The index rises by 0.1488 from 656 to 486 nm, for an Abbe number of 8.8, which doesn't count, since the crystal absorbs at or near those wavelengths.", "Sunlight (AM1.5G) offers 16.2 mA/cm² above the band gap of 1.93 eV, of which a film 500 nm thick on a mirror, with no reflection at its front, absorbs 9.0. With only the radiative loss of a perfect absorber with that gap, a film's efficiency would be 13.3%.", "The remaining notes are on the crystal's structure and ground state.", "At its size, the gap in r²SCAN is typically 20 to 40% too narrow, by our tests, and can be under half the real one."]}, "run_times": {"this_property": ["HSE06 single point (20 atoms, 4×4×4 k-mesh): 31 s on 16 vCPUs (Intel Xeon).", "r²SCAN single point with independent-particle optics (20 atoms, 5×5×5 k-mesh, 164 bands, k·p interpolation between the k-points): 79 s on 4 vCPUs (Intel Xeon).", "r²SCAN single point with independent-particle optics (20 atoms, 5×5×5 k-mesh, 1 k-point for the optics, 47 empty bands): 27 s on 4 vCPUs (Intel Xeon).", "Together these used 15 vCPU-minutes."]}}